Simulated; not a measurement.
{"formula": "Na3PmCl6", "space_group": "R3", "property": "refractive index and optical absorption", "method": {"name": "r²SCAN+rVV10 by independent particles, moved to HSE06's gap, without excitons, local fields, phonons or spin–orbit coupling", "program": "our DFT code", "known_error": "We have no test with 4f electrons held in the core, and in our tests on 54 other crystals with direct gaps over 1.2 eV, it missed the refractive index measured below the gap by 3% on average."}, "notes": ["The 4f electrons of Pm are held in the core, so every transition from or to them is missing, and the real crystal can absorb light below these onsets.", "The onsets rest on HSE06's gap, which is too narrow in such halides, and leave out excitons, which lower a real edge and so take back part of that error. In our tests on five, that gap lay from 1.5 eV under the measured edge of absorption to 0.3 above it.", "Coordinates of k are in the reciprocal axes of the conventional cell.", "The remaining notes are on the crystal's structure and ground state.", "Pm is calculated as trivalent, with its 4f electrons held in the core, so their moment and levels are left out. Its PAW file is pslibrary's, regenerated with an added f projector that was set by agreement with VASP.", "The gap in r²SCAN+rVV10 is usually too narrow, but the 4f levels that are left out, above all Pr's and Tb's, can really lie inside a wide gap, and make the real one narrower still."], "structure": {"cell": {"a": 6.952, "c": 18.71}, "sites": [["Na", "3a", 0, 0, 0], ["Na", "3a", 0, 0, 0.2002], ["Na", "3a", 0, 0, 0.4963], ["Pm", "3a", 0, 0, 0.6947], ["Cl", "9b", 0.0305, 0.3526, 0.7662], ["Cl", "9b", 0.0309, 0.6655, 0.2671]], "relaxed_in": "r²SCAN+rVV10", "starting_structure": "a calculated one from the Alexandria database"}, "values": {"refractive_index_at_long_wavelengths": 1.65, "electronic_permittivity": 2.72, "refractive_index_at_589_nm": 1.67, "birefringence_at_long_wavelengths": 0.005, "birefringence_at_589_nm": 0.005, "abbe_number": 42, "onset_of_direct_absorption_at_1_per_μm_eV": 6.61, "onset_above_band_gap_eV": 0.08, "onset_of_direct_absorption_at_10_per_μm_eV": 6.71, "direct_absorption_at_589_nm_per_μm": 0, "efficiency_of_an_ideal_solar_cell_0.5_μm_thick_by_direct_absorption_percent": 0.0}, "ground_state": {"method": "r²SCAN+rVV10", "program": "our DFT code", "energy_above_hull_meV_per_atom": 39, "magnetic_order_without_4f_moments": "none"}, "notes_on_the_results": {"notes": ["Every transition is moved up by 0.91 eV, which makes the least direct gap 6.61 eV, as in HSE06. The band gap in HSE06 is 6.53 eV, and without phonons nothing is absorbed between the two.", "The transition across r²SCAN+rVV10's least direct gap, at the zone-boundary point k = (0, 0.5, 1), is weak: its Kane energy 2|p|²/m is 0.09 eV, as a mean over polarisations (0.03 across c and 0.21 along c). The first transition at that point whose mean Kane energy is 1 eV or more lies 0.42 eV higher. But absorption is strong just above that gap, so the transition across the least direct gap doesn't describe the edge.", "The polarisations' onsets lie close together: their spread, from where one reaches 1 per μm to where all do, is 0.01 eV.", "Up to 14 eV, the mean ε₂, smoothed by 0.1 eV, has peaks of 4.3 at 7.1 eV, 4.0 at 9.0 eV, 3.4 at 10.0 eV and 3.5 at 12.9 eV."]}, "run_times": {"this_property": ["Our DFT code, HSE06 single point with band energies (10 atoms, 25 k-points, bands at 4 k-points): 78 s on 16 vCPUs (Intel Xeon).", "Our DFT code, r²SCAN+rVV10 single point with independent-particle optics (10 atoms, 4×4×4 k-mesh, 97 bands, k·p interpolation between the k-points): 57 s on 4 vCPUs (Intel Xeon).", "Our DFT code, r²SCAN+rVV10 single point with independent-particle optics (10 atoms, 4×4×4 k-mesh, 1 k-point for the optics, 35 empty bands): 58 s on 4 vCPUs (Intel Xeon).", "Together these used 28 vCPU-minutes."]}}